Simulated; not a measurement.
{"formula": "V6Mo5Si", "space_group": "Immm", "property": "optical response and colour of a metal", "method": {"name": "r²SCAN", "program": "dft", "known_error": "In our tests on 21 metals, its reflectance near 633 nm missed the measured one by 4 percentage points in the median, but by 19 to 28 in copper, TiN and AuAl₂, and in an earlier test by 38 in VN."}, "notes": ["The spectrum is that of independent particles, without local fields or spin–orbit coupling. The free electrons' damping isn't calculated, but taken as 0.1 eV. The transitions between bands are smeared by 0.1 eV, and their lifetimes, which would smooth peaks and dips, are left out.", "A reflectance is a flat surface's at normal incidence, and the colour is that of its mirror reflection in daylight. They and ε are means over polarisations. The film is free-standing and has that mean ε, and the sunlight is AM1.5G. The sphere is far smaller than the wavelength, and a value for a range is a mean over photon energy. The dip is the lowest clear local minimum from 390 to 750 nm, and its place is only rough.", "The lowest plasmon is taken as the first energy at which ε₁ rises through zero with an ε₂ under 2, or under 5 if that zero is sharp. The strongest peak of energy loss can lie far higher. Over 8 eV ε₁ often grazes zero, so the plasmon can be many eV wide, and another zero could have counted. Its energy hasn't been tested against measurement."], "values": {"unscreened_plasma_energy_of_free_electrons_eV": 3.96, "least_unscreened_plasma_energy_over_polarisations_eV": 3.63, "polarisation_of_plasmon_and_onset": "along b", "lowest_plasmon_eV": 12.92, "interband_onset_eV": null, "reflectance_percent": {"450 nm": 57, "550 nm": 59, "633 nm": 62, "650 nm": 62}, "permittivity_at_633_nm": {"ε1": -2.5, "ε2": 32}, "dip_in_reflectance": {"wavelength_nm": 490, "reflectance_percent": 56}, "interband_ε2": {"0.5 eV": 100, "0.75 eV": 81, "1 eV": 63, "1.25 eV": 52, "1.5 eV": 43, "2 eV": 31, "3 eV": 26, "5 eV": 15}, "plasmonic_quality_−ε1/ε2_at_633_nm": 0.08, "colour_CIELAB": {"L*": 81, "a*": 2, "b*": 2, "C*": 3}, "sunlight_absorbed_by_an_opaque_piece_percent": 35, "daylight_through_a_10_nm_film_percent": 15, "width_of_hyperbolic_range_eV": 0.0, "absorption_of_a_small_sphere_in_water_um2_per_um3": {"400 to 700 nm": 9.4, "700 to 1350 nm": 3.1}, "mean_interband_ε2_from_800_to_2500_nm": 66}, "structure": {"cell": {"a": 4.278, "b": 6.104, "c": 12.929}, "sites": [["V", "4g", 0, 0.2427, 0], ["V", "8l", 0, 0.2516, 0.3324], ["Mo", "2b", 0, 0.5, 0.5], ["Mo", "4i", 0, 0, 0.1691], ["Mo", "4j", 0.5, 0, 0.3414], ["Si", "2c", 0.5, 0.5, 0]], "relaxed_in": "r²SCAN", "starting_structure": "a calculated one from the Alexandria database"}, "ground_state": {"method": "r²SCAN", "program": "dft", "energy_above_hull_meV_per_atom": 53, "magnetic_order": "none"}, "notes_on_the_results": {"notes": ["The free electrons' plasma energy is 3.96 eV (3.6 along a, 4.3 along b and 3.9 along c). The plasmon is given for light polarised along b, where the crystal conducts best. That polarisation's ε₁ first rises through zero at 1.07 eV, but with an ε₂ of 62 that is too damped to count as a plasmon. The lowest zero that is sharp, or has little loss, is the plasmon at 12.92 eV.", "For light polarised along b, the ε₂ of the transitions between bands is already over 1 at 0.3 eV, the lowest energy that is looked at, so no onset is given. A clear window, in which it stays under 1 just above the plasmon, is looked for only where the plasmon lies under 5 eV.", "At 633 nm, by axis, ε is −3.6 + 33i along a, −4.2 + 31i along b and 0.27 + 31i along c. Depending on the polarisation, it reflects 63% along a, 63% along b and 61% along c, a contrast of 3 points by the unrounded values.", "The absorption of a small sphere of it in water has no strong, clear peak between 0.5 and 5 eV, but rises to 31 μm² per μm³ by 5 eV. The sphere's plasmon needs ε₁ near −3.5 and a small ε₂.", "From 3.11 eV to 3.58 eV, ε₁ is negative for one polarisation and positive for another, and that is the widest of several such stretches. But to count as hyperbolic it has to be larger in size than ε₂ in both, and no such range is 0.05 eV wide. Within that stretch it comes nearest at 3.49 eV, where ε is −1.5 + 25i along a, 1.5 + 25i along b and −0.31 + 25i along c."]}, "run_times": {"this_property": ["r²SCAN single point with independent-particle optics (12 atoms, 360 k-points, 180-point k-mesh for the optics, 185 bands, k·p interpolation between the k-points): 1.9 min on 4 vCPUs (AMD EPYC)."]}}